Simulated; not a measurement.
{"formula": "Ba2Ge2Te5", "space_group": "Pna2_1", "property": "point defect", "of": {"defect": "F on Te's site", "site": ["Te", "4a", 0.0811, 0.7013, 0.5549]}, "method": {"name": "HSE06 supercell at one k-point, with the atoms held where r²SCAN+rVV10 left them after a search in PBEsol, and corrected for its size", "program": "VASP 6.6.1, with our DFT code for the band gap and the permittivities, and pydefect 0.10.1 for the correction"}, "notes": ["Only the nearest neighbours are listed, so longer bonds may be left out.", "The remaining notes are on the crystal's structure and ground state.", "Without spin–orbit coupling, a narrow gap in r²SCAN+rVV10 of a compound of Sb, Te, Hg or Tl can be too wide as well as too narrow."], "structure": {"cell": {"a": 13.426, "b": 9.211, "c": 9.993}, "sites": [["Ba", "4a", 0.1658, 0.1044, 0], ["Ba", "4a", 0.181, 0.0613, 0.4829], ["Ge", "4a", 0.0223, 0.3213, 0.6901], ["Ge", "4a", 0.0634, 0.5246, 0.3563], ["Te", "4a", 0.0044, 0.9545, 0.2382], ["Te", "4a", 0.0551, 0.6774, 0.9483], ["Te", "4a", 0.0811, 0.7013, 0.5549], ["Te", "4a", 0.2116, 0.3766, 0.2624], ["Te", "4a", 0.2151, 0.3441, 0.7178]], "relaxed_in": "r²SCAN+rVV10", "starting_structure": "a calculated one from the Materials Project"}, "values": {"host_band_gap_eV": 1.35, "stable_charges": [1, -1], "transition_levels": [{"charges": "+1/-1", "above_valence_band_eV": 0.85, "below_conduction_band_eV": 0.49}]}, "ground_state": {"method": "r²SCAN+rVV10", "program": "our DFT code", "energy_above_hull_meV_per_atom": 0, "magnetic_order": "none"}, "notes_on_the_results": {"notes": ["Charges from +1 to −1 were calculated, in a supercell of 72 atoms whose images lie 13.6 Å apart. There, at one mean-value k-point, away from Γ, VASP relaxed 13 defect structures with PBEsol, and then, with r²SCAN+rVV10, the best at each charge that the defect held. A relaxation stops, often at its first step in the second functional, once it is predicted to gain under 4 meV more in the first or 8 meV in the second, and that gain is counted. One that runs out of steps may have up to 50 meV left. The size correction (after Kumagai and Oba) uses a static permittivity of 13.5 to 14.6 by axis. Of three sites it is on the one that is lowest at a charge of +1, by 0.35 and 0.99 eV in PBEsol. Its other charges were started only there, and on another site its levels may differ. Of the five sites that Te has, only three were calculated.", "VASP then ran HSE06 on three of the defect's structures and on the perfect cell, with the atoms held. Those are the states that were stable in r²SCAN or might become so, and the hybrid hasn't tested any other charge. The valence-band top is the perfect cell's highest level, moved by r²SCAN's step from its k-point to the true top, and the gap of 1.3 eV is HSE06's by our DFT code. These values leave out spin–orbit coupling, which narrows the ground state's gap by 0.04 eV.", "As the Fermi level rises through the gap, the defect's charge goes from +1 to −1. (+1/−1) lies 0.85 eV above the valence-band top and 0.49 eV below the conduction-band bottom. It takes more than one electron at once (negative U), and there the charge 0 lies 0.30 eV higher.", "Counting from the valence-band top, the study from r²SCAN+rVV10's energies, in the same gap, has (+1/−1) at 0.76 eV.", "At a charge of +1, it has 2 Ba at 2.45 to 2.48 Å, where Te had 1 Ge at 2.58 Å (of which 1 Ge is now 4.43 Å away), and lies 1.5 Å off the site, and one Ge atom has moved 1.4 Å away from the defect's site. At a charge of −1, it has 2 Ba at 2.45 Å, where Te had 1 Ge at 2.58 Å (of which 1 Ge is now 3.06 Å away), and lies 1.7 Å off the site."], "on_the_method": {"known_error": "Twenty donors' levels were 0.13 eV from measured ones on average, but the eight deeper than 0.1 eV were 0.3 off and the worst 1.2."}}, "run_times": {"this_property": ["Our DFT code, r²SCAN single point (36 atoms, 8 k-points): 46 s on 4 vCPUs (AMD EPYC).", "Our DFT code, r²SCAN single point (36 atoms, 36 k-points): 34 s on 16 vCPUs (AMD EPYC).", "Our DFT code, r²SCAN single point with band energies, 4 runs (36 atoms, 8 k-points): from 39 s (bands at 14 k-points) to 1.8 min (bands at 53 k-points) on 16 vCPUs (AMD EPYC), summing to 4.3 min.", "Our DFT code, HSE06 single point with band energies (36 atoms, 4 k-points, bands at 3 k-points): 6.3 min on 32 vCPUs (Intel Xeon).", "Our DFT code, r²SCAN single point with band energies (36 atoms, 24 k-points, bands at 4 k-points): 44 s on 16 vCPUs (Intel Xeon).", "Our DFT code, r²SCAN DFPT Γ-point phonons, permittivity and Born charges with their ground state (36 atoms, 24 k-points, further k-points of its own for the field's response): 23 min on 16 vCPUs (Intel Xeon).", "pydefect, finite-size charge corrections, 13 runs: 2 to 3 s each on 4 vCPUs, summing to 33 s.", "Its runs, timed or not, include those on the perfect crystal, and the semilocal search for the defect's structures."]}}